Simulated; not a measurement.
{"formula": "Fe7PtN2", "space_group": "Fm-3m", "property": "orbital make-up of the electronic states", "method": {"name": "r²SCAN, with Löwdin's projections of the states", "program": "our DFT code", "known_error": "In our tests on 61 crystals, our DFT code and VASP agreed within 0.05 eV on a centre and 1 point on a share nine times in ten, but another choice of orbitals often changes a share by 10 to 60% of itself, and typically moves a centre by 0.1 eV, or by 0.3 for an early metal's d and 0.7 for a metal's p."}, "notes": ["Our DFT code projects the states on free atoms' orbitals, made orthogonal by Löwdin's method, and our own script averages over energy, so counts and shares are approximate.", "A shell's centre is the mean energy of the middle 80% of its filled states, over all its element's atoms, and its marks are the means around their 10% and 90% points. Its count includes its share of the bonds, so a formally empty shell has one too.", "What a shell has below the lowest energy that is counted, as in the 2s bands of N, O and F, is left out, so its count can be short.", "Energies are from the Fermi level, and states are counted down to −12 eV. A shell may have gaps between its marks, so its centre is a mean and needn't be a level. Weight in a distant band can pull a mark far out, and the centre too.", "Densities of states are of both spins, and are converged to about 5%, except beside narrow peaks and in dips. Those at the Fermi level are averaged over about 0.1 eV, so beside a steep edge they take in its tail.", "The rest of the states lies in shells that aren't named, such as most elements' outer s, or in no orbital, as between the atoms. Most metals' empty p shells aren't projected on, so their neighbours' counts and shares take in part of that weight.", "These states are calculated without spin–orbit coupling, which would split Pt 5d.", "The remaining notes are on the crystal's structure and ground state.", "r²SCAN can give a metal moments that are too large, or that the real one lacks, and can choose the wrong order."], "values": {"filled_shells": {"Fe 3d": {"electrons_per_atom": 6.6, "centre_eV": -3.09, "lower_mark_eV": -5.7, "upper_mark_eV": -0.9}, "Pt 5d": {"electrons_per_atom": 9.1, "centre_eV": -3.64, "lower_mark_eV": -5.4, "upper_mark_eV": -1.5}, "N 2p": {"electrons_per_atom": 4.4, "centre_eV": -6.77, "lower_mark_eV": -8.5, "upper_mark_eV": -2.6}}, "states_at_the_fermi_level_per_eV_per_atom": 0.38, "mean_states_per_eV_per_atom_in_ranges_from_the_fermi_level": {"−1.5 to 0 eV": 0.7, "−0.3 to 0 eV": 0.33, "0 to 0.3 eV": 0.45, "0 to 1.5 eV": 0.79}, "shares_at_the_fermi_level_percent": {"Fe 3d": 78, "Pt 5d": 7, "N 2p": 5, "the rest": 10}, "states_at_the_fermi_level_per_eV_per_atom_of_its_element": {"Fe 3d": 0.42, "Pt 5d": 0.25, "N 2p": 0.095}}, "structure": {"cell": {"a": 7.642}, "sites": [["Fe", "4a", 0, 0, 0], ["Fe", "24d", 0, 0.25, 0.25], ["Pt", "4b", 0.5, 0.5, 0.5], ["N", "8c", 0.25, 0.25, 0.25]], "relaxed_in": "r²SCAN", "starting_structure": "a calculated one, made by putting other elements into a structure from the Materials Project or the Crystallography Open Database and relaxing it with the learned potential PET-OMat"}, "ground_state": {"method": "r²SCAN", "program": "our DFT code", "energy_above_hull_meV_per_atom": 11, "magnetic_order": "ferromagnetic"}, "notes_on_the_results": {"notes": ["Within 1.5 eV of the Fermi level the density of states, per eV and atom and averaged over about 0.1 eV, is highest (1.18) at +1.30 eV. Within 1.5 eV of the Fermi level it is lowest (0.29) at −0.10 eV."]}, "run_times": {"this_property": ["Our DFT code, r²SCAN single point with density of states (10 atoms, 8×8×8 k-mesh, 15×15×15 k-mesh for the density of states, spin-polarised): 19 s on 16 vCPUs (AMD EPYC)."]}}